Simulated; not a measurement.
{"material": "amorphous ZrO₂", "defect": "Lu in place of Zr", "method": "These results are calculated by density functional theory, in the hybrid HSE06 unless a key names another functional. The film is modelled by 6 periodic cells, with no surface, which were chosen from 12 for a low energy and a wide gap. First the learned potential PET-MAD-S 1.6 quenched them from the melt at about 70 K/ps, with springs to keep hot anions from pairing. r²SCAN then aged each by keeping whichever of over 100 local disturbances lowered it, and r²SCAN+rVV10 relaxed it to zero stress. Plain r²SCAN then relaxed its atoms once more. Each site is a random Zr atom of a cell. The film only relaxes about the defect, and isn't melted or annealed with it, so an impurity that was there during growth may be bonded otherwise. Our plane-wave PAW DFT code relaxed each charge at fixed volume and spin, first in r²SCAN (500 eV) from distorted starts and from the neighbouring charges' structures, and then in HSE06 (450 eV) from the best of those, at Γ. Spin–orbit coupling and zero-point motion are left out. Charged cells have Kumagai and Oba's correction, and vertical levels that of Gake et al., both in our own code, with the film's dielectric constants from perturbation theory in r²SCAN, at Γ in one to three of its cells.", "known_error": "In our tests, mostly on vacancies, H and main-group guests in oxides and nitrides, a site's thermodynamic level in HSE06 moved by 0.05 eV in VASP at the same structures (root mean square), by 0.2 in a cell four times as large, and by 0.2 with 60% more starts, which moved a mean of six sites by 0.1. Most hardly moved, and a few by 1 eV or more. Those starts moved HSE06's vertical levels by 0.4 eV, and formation energies in both HSE06 and r²SCAN by 0.2, apart from two sites in Si₃N₄. Where we compared them, HSE06's gaps of such cells lay from about 1.5 eV under measured ones (SiO₂ and AlN) to about 1 over (Nb₂O₅), so whether a level near an edge is in a real film's gap isn't settled.", "check_against_measurements": "In HSE06, eleven vertical levels in amorphous oxides were 0.9 eV from measured absorption, photoemission and detrapping energies (root mean square), which misses our bar of 0.6, though an absorption also has the attraction that these leave out. The error in a change was 1.2 eV, against 2.1 for predicting none. HSE06's thermodynamic levels in two silicate glasses failed against redox potentials in melts: under 80% of pairs were in order, and changes were worse than predicting none. A melt compensates each charge and these cells don't, and the errors follow the defect's charge, by about 1 eV for each unit.", "definitions": "A level is the Fermi level at which two relaxed charges are equal in energy, whatever barrier lies between them. A vertical level keeps the atoms of its first charge, and has no attraction between electron and hole. Each method's edges are its own highest filled and lowest empty levels of the same cell with nothing added. They can be tail states, and they and the film's own traps can lie on the miscoordinated atoms that a fast quench leaves. U is the level at which a charge gains an electron less that at which it loses one. It is given only at sites where every carrier is on or beside the defect, and the spin on the Lu changes in both steps with no bond between anions made or broken, so its mean needn't be the difference of the mean levels. A carrier counts as spread if under about half of it lies in a sphere of 15 atoms' volume. So small a cell can't hold a shallow, hydrogen-like state. A state with no unpaired electron is spin-restricted. Each method has its own state of each charge, which is the lowest that it found, except that one with a spread carrier has to be 0.7 eV lower to count, and one with a carrier trapped elsewhere 0.5 eV. Charges that weren't tried can be lower, as the film itself can trap further carriers. A bond is any contact within 0.45 Å of the covalent radii's sum that no third atom bridges at over 80°. Formation energies have the Fermi level at the method's own valence edge, and exchange atoms with hcp Lu and ω-Zr. They leave out what the glass itself gained, where undoing the defect shows a gain. If the Lu held all the change, its formal valence would be the charge plus 4. An atom's spin or share is that in its Voronoi cell.", "charges_tried": ["0", "−1"], "site": "1 of 6", "place_angstrom": [5.73, 3.05, 4.8], "bonds_of_the_Zr_that_was_there_in_r2scan": "O at 1.98, O at 2.11, O at 2.13, O at 2.16, O at 2.19, O at 2.33, O at 2.80 Å", "the_host_cells_atoms_by_number_of_bonds_in_r2scan": {"O": {"2": 1, "3": 48, "4": 23}, "Zr": {"5": 1, "6": 12, "7": 23}}, "structure_before_relaxing_made_from_the_r2scan_host": {"lattice_angstrom": [[10.781, -0.243, 0.271], [-0.239, 11.402, 0.036], [0.272, 0.034, 10.858]], "positions_angstrom": {"O1": [11.08, 0.84, 10.55], "O2": [0.97, 1.37, 7.25], "O3": [10.12, 6.13, 8.56], "O4": [5.57, 4.63, 1.1], "O5": [1.54, 9.35, 1.35], "O6": [9.0, 8.12, 9.72], "O7": [5.75, 11.24, 7.45], "O8": [2.54, 5.81, 5.42], "O9": [9.94, 6.13, 0.72], "O10": [10.01, 3.56, 1.99], "O11": [0.52, 10.02, 9.43], "O12": [8.1, 4.27, 5.64], "O13": [11.04, 8.69, 3.85], "O14": [5.45, 4.95, 3.89], "O15": [10.36, 9.97, 7.36], "O16": [4.99, 7.62, 0.93], "O17": [-0.52, 7.84, 6.15], "O18": [5.62, 1.86, 1.36], "O19": [8.41, 4.07, 10.84], "O20": [6.07, 11.73, 3.92], "O21": [2.15, 5.17, 8.2], "O22": [10.06, 2.67, 4.63], "O23": [7.68, 6.67, 6.72], "O24": [0.89, 3.88, 10.21], "O25": [4.41, 1.62, 6.08], "O26": [2.54, 5.73, 0.32], "O27": [3.29, 10.88, 4.7], "O28": [9.12, -0.2, 4.6], "O29": [1.23, 0.35, 2.14], "O30": [2.76, -0.11, 10.47], "O31": [3.28, 3.02, 0.6], "O32": [5.83, 7.79, 3.59], "O33": [5.27, 1.02, 9.83], "O34": [-0.43, 5.56, 4.37], "O35": [0.93, 6.89, 2.11], "O36": [8.14, 5.87, 2.97], "O37": [4.39, 6.22, 8.71], "O38": [1.71, 8.08, 8.19], "O39": [9.53, 9.22, 1.45], "O40": [6.79, 6.54, 9.44], "O41": [3.18, 8.34, 5.77], "O42": [7.19, 1.91, 5.92], "O43": [7.02, 2.24, 8.62], "O44": [8.09, 4.61, 8.17], "O45": [1.83, 4.36, 2.76], "O46": [7.95, 9.43, 6.35], "O47": [5.34, 3.95, 9.29], "O48": [3.11, 2.7, 8.68], "O49": [8.62, 0.52, 7.54], "O50": [9.14, 12.41, 2.06], "O51": [3.34, 8.42, 10.37], "O52": [5.46, 3.86, 6.73], "O53": [7.6, 7.27, 0.99], "O54": [1.35, 13.51, 4.16], "O55": [4.26, 8.84, 8.1], "O56": [7.71, 1.47, 0.09], "O57": [8.6, 8.17, 4.15], "O58": [2.2, 3.26, 6.22], "O59": [4.01, -0.4, 2.04], "O60": [6.9, -1.09, 1.78], "O61": [2.76, 11.06, 7.49], "O62": [4.19, 2.66, 3.62], "O63": [8.66, 10.75, 9.94], "O64": [9.89, 2.33, 8.91], "O65": [3.8, 6.16, 2.57], "O66": [6.35, 9.64, 9.93], "O67": [5.17, 6.74, 6.21], "O68": [7.3, 2.79, 3.3], "O69": [0.91, -0.24, 4.74], "O70": [3.38, 8.62, 3.16], "O71": [10.54, 3.9, 6.92], "O72": [5.75, 9.67, 5.21], "Zr73": [6.19, 6.28, 2.16], "Zr74": [4.95, 2.17, 7.93], "Zr75": [7.76, 9.18, 0.33], "Zr76": [7.16, 0.15, 9.12], "Zr77": [3.02, 6.83, 7.28], "Zr78": [8.75, 6.02, 10.06], "Zr79": [9.77, 7.43, 2.54], "Zr80": [0.27, 10.77, 0.55], "Zr81": [10.62, 0.96, 3.77], "Zr82": [2.57, 9.82, 9.11], "Zr83": [2.13, -1.22, 3.24], "Zr84": [5.13, 9.99, 3.16], "Zr85": [10.4, 0.12, 8.64], "Zr86": [6.22, 5.5, 7.68], "Zr87": [3.86, 4.08, 2.33], "Zr88": [1.07, 3.33, 8.03], "Zr89": [9.64, 2.4, 0.26], "Zr90": [5.27, 7.92, 9.79], "Zr91": [7.38, -0.11, 5.74], "Zr92": [3.96, 6.89, 4.46], "Zr93": [7.01, 7.96, 5.35], "Zr94": [8.51, 2.8, 7.26], "Zr95": [2.76, 7.63, 1.37], "Zr96": [10.51, 8.19, 8.39], "Zr97": [3.4, 4.5, 9.7], "Zr98": [1.14, 4.1, 4.72], "Zr99": [0.68, 5.1, 1.08], "Zr100": [4.07, 1.07, 11.47], "Zr101": [4.12, 10.05, 6.43], "Zr102": [8.82, 4.11, 3.72], "Zr103": [6.63, 3.13, 10.69], "Zr104": [2.4, 1.22, 5.74], "Zr105": [7.3, 1.0, 2.21], "Zr106": [9.49, 5.68, 6.56], "Zr107": [9.9, 9.42, 5.4], "Lu108": [5.73, 3.05, 4.8]}}, "gap_in_hse06_ev": 5.28, "gap_in_r2scan_ev": 4.11, "levels": [{"charges": "0/−1", "above_valence_edge_in_hse06_ev": 1.22, "below_conduction_edge_in_hse06_ev": 4.06, "above_valence_edge_in_r2scan_ev": 0.55, "notes_on_hse06": ["Here the spin changes on the atoms beside the Lu, and hardly on the Lu itself."]}], "vertical_levels": [{"from_charge": "0", "to_charge": "−1", "above_valence_edge_in_hse06_ev": 2.69, "below_conduction_edge_in_hse06_ev": 2.59}, {"from_charge": "−1", "to_charge": "0", "above_valence_edge_in_hse06_ev": 0.0, "below_conduction_edge_in_hse06_ev": 5.28}], "states_in_hse06": [{"charge": "0", "unpaired_electrons": 1, "carriers": "on or beside the defect", "lowest_of_the_charges_tried_at_fermi_levels": "below 1.22 eV", "formation_energy_in_r2scan_ev": 2.02, "bonds_of_the_added_Lu": "O at 2.10, O at 2.19, O at 2.19, O at 2.27, O at 2.35, O at 2.43, O at 2.71, O at 2.87 Å", "atoms_with_most_spin": [{"atom": "O14", "spin": 0.8, "from_the_added_atom_angstrom": 2.3, "bonds": "Zr at 2.29, Lu at 2.35, Zr at 2.42 Å"}, {"atom": "O62", "spin": 0.16, "from_the_added_atom_angstrom": 2.1, "bonds": "Zr at 1.88, Lu at 2.10 Å"}], "other_minima": [{"uncorrected_energy_over_this_in_hse06_ev": 0.13, "unpaired_electrons": 1}, {"uncorrected_energy_over_this_in_hse06_ev": 1.13, "unpaired_electrons": 1}], "unpaired_electrons_tried_in_either_method": [1], "starts": {"HSE06": 5, "r²SCAN": 8}, "largest_force_ev_per_angstrom": 0.017, "relaxed_positions_of_atoms_that_moved_over_0.15_angstrom": {"O14": [5.64, 5.23, 4.06], "O22": [10.17, 2.72, 4.5], "O45": [1.67, 4.37, 2.68], "O62": [4.1, 3.25, 3.69], "Zr87": [3.64, 4.16, 2.11]}}, {"charge": "−1", "unpaired_electrons": 0, "lowest_of_the_charges_tried_at_fermi_levels": "above 1.22 eV", "formation_energy_in_r2scan_ev": 2.58, "correction_included_in_hse06_ev": 0.02, "bonds_of_the_added_Lu": "O at 2.09, O at 2.18, O at 2.26, O at 2.26, O at 2.29, O at 2.54, O at 2.78 Å", "unpaired_electrons_tried_in_either_method": [0], "starts": {"HSE06": 2, "r²SCAN": 9}, "largest_force_ev_per_angstrom": 0.008, "relaxed_positions_of_atoms_that_moved_over_0.15_angstrom": {"O14": [5.81, 5.49, 4.08], "O22": [10.18, 2.71, 4.51], "O25": [4.33, 1.52, 6.22], "O32": [5.85, 7.99, 3.49], "O36": [8.33, 5.9, 2.9], "O61": [2.66, 10.94, 7.45], "O62": [4.15, 3.13, 3.68], "O68": [7.42, 2.86, 3.19], "Zr87": [3.7, 4.11, 2.16], "Lu108": [5.91, 3.32, 4.81]}}]}